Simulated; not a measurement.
{"formula": "LaIr2B2C", "space_group": "I4/mmm", "property": "phonon spectrum", "method": {"name": "harmonic phonons by finite displacements in r²SCAN", "program": "The DFT code for the forces and phonopy 4.13 for the interpolation, with our own scripts for the force constants and sums", "known_error": "In our tests on crystals that r²SCAN makes metals without moments, the entropy at 298 K was typically 2% from the measured one and at worst 13% too low (13 crystals), the highest optical frequency at Γ, without any longitudinal shift, typically 4% and at worst 14% (14), and the zone's boundary wasn't tested."}, "notes": ["The force constants are from frozen waves at 10 distinct wavevectors, on a superlattice that is at least 10 Å across.", "The electrons are smeared by 0.15 eV, which weakens any anomaly that comes from the Fermi surface.", "The sums over the modes are given whether or not the crystal survives to each temperature, and leave out anharmonicity, thermal expansion and the electrons' part.", "The k-points can move a metal's low modes far: in our tests a denser mesh raised one by half in one metal, and made a large imaginary one real in another.", "An instability that the Fermi surface causes between the calculated wavevectors could be missed, as could a weak one to a uniform strain.", "The Debye temperature is that of a Debye spectrum with the same mean frequency, and can lie far from the usual one, which rests on the sound waves.", "The dispersion's lines are in the reciprocal axes of the conventional cell, and run from Γ up to the wave that doubles the primitive cell. A point with * is interpolated, which is least sure for the lowest branches, and can make a real mode imaginary.", "Wavevectors q are in the reciprocal axes of the conventional cell.", "The values leave out spin–orbit coupling."], "structure": {"cell": {"a": 3.875, "c": 10.494}, "sites": [["La", "2a", 0, 0, 0], ["Ir", "4d", 0, 0.5, 0.25], ["B", "4e", 0, 0, 0.3555], ["C", "2b", 0, 0, 0.5]], "relaxed_in": "r²SCAN", "starting_structure": "a calculated one from the Materials Project"}, "values": {"has_imaginary_modes": false, "highest_frequency_cm-1": 1183, "optical_frequencies_at_gamma_cm-1": [101, 101, 119, 136, 164, 164, 357, 357, 395, 437, 437, 465, 465, 798, 1178], "frequencies_at_zone_boundary_cm-1": {"q = (0, 0, 1)": [61, 61, 86, 86, 128, 128, 145, 159, 159, 363, 363, 381, 447, 447, 483, 483, 780, 1165], "q = (1/2, 0, 1/2)": [95, 97, 105, 124, 138, 143, 146, 151, 163, 368, 394, 408, 431, 456, 478, 506, 791, 1176], "q = (1/2, 1/2, 0)": [99, 101, 104, 116, 120, 131, 134, 174, 194, 365, 368, 393, 427, 467, 493, 506, 776, 1171]}, "dispersion_cm-1": {"(ζ, 0, 0)": {"ζ = 0": [0, 0, 0, 101, 101, 119, 136, 164, 164, 357, 357, 395, 437, 437, 465, 465, 798, 1178], "ζ = 1/4*": [51, 74, 99, 108, 120, 122, 130, 160, 168, 361, 381, 396, 429, 439, 471, 487, 798, 1179], "ζ = 1/2": [96, 98, 112, 121, 137, 142, 143, 152, 161, 367, 397, 404, 435, 457, 475, 506, 791, 1169], "ζ = 3/4*": [89, 92, 98, 100, 124, 134, 139, 154, 170, 365, 384, 390, 442, 455, 477, 492, 783, 1171], "ζ = 1": [61, 61, 86, 86, 128, 128, 145, 159, 159, 363, 363, 381, 447, 447, 483, 483, 780, 1165]}, "(ζ, ζ, 0)": {"ζ = 0": [0, 0, 0, 101, 101, 119, 136, 164, 164, 357, 357, 395, 437, 437, 465, 465, 798, 1178], "ζ = 1/8*": [33, 35, 84, 104, 114, 119, 132, 158, 170, 360, 370, 396, 431, 437, 464, 481, 798, 1181], "ζ = 1/4": [65, 70, 112, 121, 124, 129, 141, 151, 178, 363, 382, 395, 434, 438, 463, 506, 794, 1182], "ζ = 3/8*": [90, 97, 116, 117, 118, 125, 137, 177, 183, 367, 375, 394, 430, 465, 472, 510, 783, 1176], "ζ = 1/2": [99, 101, 104, 116, 120, 131, 134, 174, 194, 365, 368, 393, 427, 467, 493, 506, 776, 1171]}, "(0, 0, ζ)": {"ζ = 0": [0, 0, 0, 101, 101, 119, 136, 164, 164, 357, 357, 395, 437, 437, 465, 465, 798, 1178], "ζ = 1/4*": [18, 18, 42, 100, 100, 126, 137, 163, 163, 359, 359, 394, 437, 437, 468, 468, 794, 1177], "ζ = 1/2": [36, 36, 79, 96, 96, 137, 140, 161, 161, 361, 361, 390, 440, 440, 474, 474, 786, 1174], "ζ = 3/4*": [53, 53, 90, 90, 108, 138, 143, 159, 159, 363, 363, 384, 445, 445, 480, 480, 781, 1168], "ζ = 1": [61, 61, 86, 86, 128, 128, 145, 159, 159, 363, 363, 381, 447, 447, 483, 483, 780, 1165]}}, "density_of_states": {"bin_width_cm-1": 100, "percent_of_modes": [10, 40, 0, 16, 20, 3, 0, 6, 0, 0, 0, 6]}, "mean_frequency_cm-1": 338, "mean_frequency_by_element_cm-1": {"La": 114, "Ir": 136, "B": 531, "C": 578}, "debye_temperature_of_the_mean_frequency_K": 648, "widest_gap_cm-1": 367, "branch_groups": [{"branches": 9, "range_cm-1": [0, 197], "kinetic_energy_percent": {"Ir": 65, "La": 33}}, {"branches": 3, "range_cm-1": [357, 408], "kinetic_energy_percent": {"C": 52, "B": 43}}, {"branches": 4, "range_cm-1": [418, 511], "kinetic_energy_percent": {"B": 82, "C": 17}}, {"branches": 1, "range_cm-1": [774, 798], "kinetic_energy_percent": {"B": 100}}, {"branches": 1, "range_cm-1": [1165, 1183], "kinetic_energy_percent": {"C": 68, "B": 32}}], "zero_point_energy_meV_per_atom": 62.8, "vibrational_free_energy_meV_per_atom": {"50 K": 63, "100 K": 60, "200 K": 47, "298 K": 26, "600 K": -75, "1000 K": -264}, "vibrational_entropy_J_per_K_mol_atoms": {"50 K": 2.2, "100 K": 7.5, "200 K": 16.8, "298 K": 24.0, "600 K": 39.1, "1000 K": 51.2}, "isochoric_heat_capacity_J_per_K_mol_atoms": {"50 K": 5.0, "100 K": 10.4, "200 K": 16.5, "298 K": 19.6, "600 K": 23.0, "1000 K": 24.2}, "isochoric_specific_heat_at_298_K_J_per_g_K": 0.211, "mean_on_site_force_constant_N_per_m": {"La": 118, "Ir": 244, "B": 208, "C": 313}, "rms_displacement_along_one_axis_at_298_K_Å": {"La": 0.071, "Ir": 0.057, "B": 0.075, "C": 0.074}, "rms_displacement_along_one_axis_at_0_K_Å": {"La": 0.034, "Ir": 0.027, "B": 0.058, "C": 0.056}, "rms_displacement_by_axis_at_298_K_Å": {"La": {"c": 0.075, "perpendicular to c": 0.07}, "Ir": {"c": 0.059, "perpendicular to c": 0.056}, "B": {"c": 0.068, "perpendicular to c": 0.078}, "C": {"c": 0.062, "perpendicular to c": 0.079}}}, "ground_state": {"method": "r²SCAN", "program": "dft", "energy_above_hull_meV_per_atom": 68, "magnetic_order": "none"}, "notes_on_the_results": {"notes": ["The zone's boundary is listed only where a wave doubles the cell. The softest mode there has 98% of its kinetic energy on Ir, and moves the atoms mostly perpendicular to c. Ir moves furthest."]}, "run_times": {"this_property": ["r²SCAN single point (6 atoms, 2,048 k-points): 16 s on 4 vCPUs (AMD EPYC).", "r²SCAN single point, 41 runs: from 25 s (6 atoms, 2,048 k-points) to 2.1 min (24 atoms, 512 k-points) on 16 vCPUs (AMD EPYC), summing to 50 min.", "phonopy, phonon spectrum and thermal properties from given force constants (6 atoms): 3 s on 4 vCPUs (AMD EPYC).", "phonopy, phonon density of states from given force constants (6 atoms): 2 s on 4 vCPUs (AMD EPYC).", "phonopy, phonon dispersion from given force constants (6 atoms): 3 s on 4 vCPUs (AMD EPYC).", "Together these used 13 vCPU-hours."]}}